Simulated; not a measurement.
{"formula": "InGaP2", "space_group": "P-4m2", "property": "point defect", "of": {"defect": "C on P's site"}, "method": {"name": "r²SCAN supercell at one k-point, searched from several starting structures in PBEsol, corrected for its size, and set against HSE06's band edges, with the energies of the states that are stable or nearly so from a larger supercell of 96 atoms", "program": "VASP 6.6.1, with our DFT code for the band edges and the permittivity, and pydefect 0.10.1 for the correction", "known_error": "Twenty-four acceptors' levels were 0.26 eV from measured ones on average, and mostly too deep; formation energies were 0.5 eV off for Schottky and Frenkel pairs, nearly all in halides, and a like calculation of neutral oxygen vacancies was 0.8 eV off; those tests had no larger supercell, with which 21 acceptors' error fell from 0.22 to 0.16 eV."}, "notes": ["Charges from +3 to −1 were calculated, in a supercell of 48 atoms whose images lie 10.6 Å apart. There, at one mean-value k-point, away from Γ, VASP relaxed 25 defect structures with PBEsol, and then, with r²SCAN, the best at each charge that the defect held. A relaxation stops, often at its first step in the second functional, once it is predicted to gain under 4 meV more in the first or 8 meV in the second, and that gain is counted. One that runs out of steps may have up to 50 meV left. The size correction (after Kumagai and Oba) uses a static permittivity of 12.2 to 12.3 by axis.", "Only the nearest neighbours are listed, so longer bonds may be left out.", "The remaining notes are on the crystal's structure and ground state.", "The gap in r²SCAN is typically 20 to 30% too narrow, by our tests."], "caution": "Some of these results are doubtful; see the notes after them.", "values": {"host_band_gap_eV": 1.75, "stable_charges": [0, -1], "transition_levels": [{"charges": "0/-1", "above_valence_band_eV": 0.04, "below_conduction_band_eV": 1.71, "kind": "shallow acceptor"}], "formation_energy_with_fermi_level_at_valence_band_top_eV": {"0": 2.79, "-1": 2.83}, "formation_energy_with_fermi_level_in_mid_gap_eV": 1.96, "growth_for_these_energies": {"favours_the_defect": "most", "chemical_potentials_from_elements_at_0_K_eV": {"C": 0.0, "P": -0.76}, "in_equilibrium_with": ["the phases into which the crystal would decompose, in its place", "elemental C", "elemental In", "solid GaP from the Materials Project"]}}, "structure": {"cell": {"a": 4.002, "c": 5.718}, "sites": [["In", "1a", 0, 0, 0], ["Ga", "1c", 0.5, 0.5, 0.5], ["P", "2g", 0, 0.5, 0.2714]], "relaxed_in": "r²SCAN", "starting_structure": "an ordered model of a disordered alloy, made by putting other elements into a structure from the Materials Project or the Crystallography Open Database and relaxing it with the learned potential PET-OMat"}, "ground_state": {"method": "r²SCAN", "program": "our DFT code", "energy_above_hull_meV_per_atom": 29, "magnetic_order": "none"}, "notes_on_the_results": {"notes": ["Aligned by the mean electrostatic potential, HSE06's valence-band top lies 0.25 eV below r²SCAN's, and its conduction-band bottom 0.15 eV above r²SCAN's, whose gap is 1.35 eV with the supercell's settings. Unless it is said below, a deep level stays put while those edges move, so its depth changes by that edge's shift.", "With r²SCAN, VASP also relaxed the states that are stable or nearly so in a larger supercell, of 96 atoms whose images lie 14.0 Å apart, and corrected them likewise. That changed their energies by −0.01 eV at −1. The results include those changes, while the structures and any other state's energy are the first cell's. Counting from the valence-band top, the first cell alone gave (0/−1) shallow, about 0.038 eV from the valence-band top by a hydrogen-like model.", "The level (0/−1) is shallow: no deeper state of its hole was found by a search that began in PBEsol, and a hydrogen-like model with a calculated band mass of 0.42 free-electron masses binds it by roughly 0.038 eV.", "At a charge of −1, it has 2 Ga at 2.04 Å and 2 In at 2.23 Å, where P had 2 Ga at 2.39 Å and 2 In at 2.53 Å.", "These energies put the crystal 29 meV per atom above its competing phases of other formulas, which is within the functional's error, so it is taken as level with them, which narrows the chemical potentials' range or fixes them.", "With the Fermi level at the valence-band top, the formation energy is 4.57 eV at a charge of +3, 4.03 eV at +2 and 3.87 eV at +1. By these runs those charges are never stable, and in a larger cell the defect may not keep them.", "The remaining notes are on the crystal's structure and ground state.", "Another structure of this formula, one from Alexandria in space group I-42d, lies 17 meV per atom below the crystal."]}, "run_times": {"this_property": ["Our DFT code, r²SCAN single point (4 atoms, 96 k-points): 8 s on 4 vCPUs (Intel Xeon Platinum 8488C).", "Our DFT code, HSE06 single point with band energies (4 atoms, 245 k-points, bands at 1 k-point): 27 s on 16 vCPUs (AMD EPYC).", "Our DFT code, r²SCAN single point with band energies (4 atoms, 245 k-points, bands at 4 k-points): 6 s on 4 vCPUs (AMD EPYC).", "Our DFT code, r²SCAN DFPT Γ-point phonons, permittivity and Born charges with their ground state (4 atoms, 256 k-points, 864-point k-mesh for the density and further k-points of its own for the field's response): 58 s on 4 vCPUs (Intel Xeon 6975P-C).", "pydefect, finite-size charge corrections, 27 runs: 2 s each on 4 vCPUs (AMD EPYC), summing to 54 s.", "Its runs, timed or not, include those on the perfect crystal, and any on an element, but not those behind its hull of competing phases."]}}